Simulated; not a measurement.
{"formula": "CsCuZrS3", "space_group": "Cmcm", "property": "relaxed structure and ground state", "method": {"name": "BLYP", "program": "dft", "in_general": "The crystal is relaxed with density functional theory in a plane-wave PAW code, using BLYP, a GGA functional, with spin. DFT starts from a learned potential's guess (PET-MAD or PET-OMat) where that lies near the starting structure, and from the starting structure too where the guess goes far. A few collinear magnetic orders are tried wherever a moment survives, and the relaxation keeps the starting symmetry unless such an order lowers it. All this is at 0 K, for perfectly ordered crystals, without zero-point energy, spin–orbit coupling, a Hubbard U or long-range dispersion forces."}, "structure": {"cell": {"a": 3.89, "b": 16.023, "c": 10.082}, "sites": [["Cs", "4c", 0, 0.2584, 0.25], ["Cu", "4c", 0, 0.5337, 0.25], ["Zr", "4a", 0, 0, 0], ["S", "4c", 0, 0.9468, 0.25], ["S", "8f", 0, 0.3928, 0.551]], "relaxed_in": "BLYP", "starting_structure": "a calculated one from the Alexandria database", "before_relaxation": {"space_group": "Cmcm", "cell": {"a": 3.808, "b": 15.649, "c": 9.885}, "sites": [["Cs", "4c", 0, 0.2571, 0.25], ["Cu", "4c", 0, 0.532, 0.25], ["Zr", "4a", 0, 0, 0], ["S", "4c", 0, 0.9441, 0.25], ["S", "8f", 0, 0.3905, 0.5526]]}}, "values": {"volume_Å3_per_atom": 26.18, "density_g_per_cm3": 4.06, "formation_energy_eV_per_atom": -1.33, "band_gap_eV": 0.72, "least_direct_gap_eV": 0.72, "magnetic_order": "none"}, "notes_on_the_results": {"notes": ["Relaxed CsCuZrS₃: space group Cmcm, 12 atoms in the primitive cell, 26.18 Å³ per atom, 4.06 g/cm³", "Neighbours: Cs has 8 S (2 at 3.59, 4 at 3.70 and 2 at 3.72 Å). Cu has 4 S (2 at 2.33 and 2 at 2.39 Å) and 4 Zr at 3.23 Å [CuS₄ tetrahedron, angles 107 to 119°]. Zr has 6 S (4 at 2.64 and 2 at 2.66 Å) and 4 Cu at 3.23 Å [ZrS₆ octahedron, angles 85 to 95°]. S1 has 2 Cu at 2.39 Å (109° apart), 2 Zr at 2.66 Å and 2 Cs at 3.59 Å. S2 has 1 Cu at 2.33 Å, 2 Zr at 2.64 Å and 3 Cs (2 at 3.70 and 1 at 3.72 Å). The shortest Cs–Cs distance is 3.89 Å, Cu–Cu 3.89 Å and Zr–Zr 3.89 Å.", "Formation energy: −1.330 eV per atom, from bcc Cs (space group Im-3m), fcc Cu (space group Fm-3m), hcp Zr (space group P6_3/mmc) and orthorhombic S₈ (space group Fddd).", "Magnetism: no moments survive from a start with parallel spins.", "Band gap (BLYP): 0.72 eV, direct, at Γ."]}, "run_times": {"this_calculation": ["The learned potential PET-MAD, first guess at the structure, which DFT may not use (12 atoms): 10 s on 4 vCPUs (Intel Xeon).", "BLYP single point, 3 runs (12 atoms): from 8 s (144 k-points) to 21 s (48 k-points, spin-polarised) on 4 vCPUs, summing to 39 s.", "BLYP relaxation (12 atoms, 81 k-points, 6 steps): 13 s on 4 vCPUs (AMD EPYC).", "BLYP single point with band energies (12 atoms, 80 k-points, bands at 99 k-points): 13 s on 16 vCPUs (Intel Xeon).", "BLYP single point with band energies (12 atoms, 80 k-points, bands at 8 k-points): 9 s on 4 vCPUs (AMD EPYC).", "Together these used 8.2 vCPU-minutes."]}}